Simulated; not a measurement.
{"formula": "BiFeO3", "space_group": "R3c", "property": "relaxed structure and ground state", "method": {"name": "r²SCAN", "program": "dft", "spin_orbit_shift_from": {"band gap": "r²SCAN+SOC", "formation energy": "r²SCAN+SOC"}, "in_general": "The crystal is relaxed with density functional theory in a plane-wave PAW code, using r²SCAN, a meta-GGA functional, with spin. DFT starts from a learned potential's guess (PET-MAD or PET-OMat) where that lies near the starting structure, and from the starting structure too where the guess goes far. A few collinear magnetic orders are tried wherever a moment survives, and the relaxation keeps the starting symmetry unless such an order lowers it. All this is at 0 K, for perfectly ordered crystals, without zero-point energy, spin–orbit coupling, a Hubbard U or long-range dispersion forces."}, "values": {"volume_Å3_per_atom": 12.45, "density_g_per_cm3": 8.34, "formation_energy_eV_per_atom": -1.478, "cohesive_energy_eV_per_atom": 4.57, "band_gap_eV": 1.93, "least_direct_gap_eV": 1.95, "formation_energy_with_spin_orbit_eV_per_atom": -1.384, "band_gap_with_spin_orbit_eV": 1.87, "magnetic_order": "antiferromagnetic", "net_spin_moment_μB_per_formula_unit": 0.0, "largest_atomic_spin_moment_μB": 3.75}, "structure": {"cell": {"a": 5.578, "c": 13.867}, "sites": [["Bi", "6a", 0, 0, 0], ["Fe", "6a", 0, 0, 0.2218], ["O", "18b", 0.1091, 0.3512, 0.2851]], "relaxed_in": "r²SCAN", "starting_structure": "a measured one from the Crystallography Open Database", "before_relaxation": {"space_group": "R3c", "cell": {"a": 5.579, "c": 13.869}, "sites": [["Bi", "6a", 0, 0, 0], ["Fe", "6a", 0, 0, 0.2202], ["O", "18b", 0.1136, 0.3514, 0.2852]]}}, "measured": ["Measured at 298 K: a = 5.579 Å and c = 13.869 Å (Palewicz et al., Acta Crystallographica B, 2007; COD 2102909). The relaxed volume is 0.1% smaller. In the measured cell, the relaxed fractional coordinates put every atom within 0.03 Å of its measured place."], "notes_on_the_results": {"notes": ["Relaxed BiFeO₃: space group R3c, 10 atoms in the primitive cell, 12.45 Å³ per atom, 8.34 g/cm³", "Neighbours: Bi has 6 O (3 at 2.27 and 3 at 2.51 Å). Fe has 6 O (3 at 1.95 and 3 at 2.12 Å) [FeO₆ octahedron, angles 79 to 101°]. O has 2 Fe at 1.95 and 2.12 Å and 2 Bi at 2.27 and 2.51 Å. The shortest Bi–Fe distance is 3.08 Å, Bi–Bi 3.96 Å and Fe–Fe 3.96 Å.", "Formation energy: −1.478 eV per atom, from rhombohedral Bi (space group R-3m), ferromagnetic bcc Fe (space group Im-3m) and O₂ molecules.", "Magnetism: antiferromagnetic, with no net moment. Spins are opposed in all of the Fe–Fe pairs at 3.96 Å and in none at 5.58 Å. The spins form alternating (001) layers, 2.3 Å apart. The pairs that O bridges at over 140° are Fe–O–Fe at 3.96 Å (154°), all opposed. The moments within atomic spheres, whose radii are about 0.4 of each atom's shortest bond and so grow with it, are Fe ±3.75, O ±0.07 μB.", "This is the lowest state found from seven collinear starts. On the structure relaxed from parallel spins, rougher runs with fewer k-points give the states these energies in meV per Fe, by the share of Fe–Fe pairs that are opposed: this order (all at 3.99 Å and none at 5.60 Å), −264; 2/3 at 3.99 Å and 2/3 at 5.60 Å, −189; half at 3.99 Å and 2/3 at 5.60 Å, −148; half at 3.99 Å and none at 5.60 Å, −142; parallel, 0. With each relaxed and with the full k-points, this state lies 280 meV per Fe below parallel spins. The list leaves out further states, from −102 up.", "Band gap (r²SCAN): 1.93 eV, indirect, from a point near k = (0.11, 0.17, 0.78) to the zone-boundary point k = (0, 0, 1.5). The least direct gap is 1.95 eV, at a point near k = (0, 0, 1.29). Here k is in the reciprocal axes of the conventional cell.", "Band gap in r²SCAN, with spin–orbit coupling: 1.87 eV, against 1.93 eV without it.", "Spin moments in μB with the coupling (and without it, on the same k-mesh), started from the ground state's own along c: Fe 3.74 (3.75). Orbital moments aren't counted.", "In r²SCAN the coupling raises the formation energy by 0.094 eV per atom, to −1.384."]}, "run_times": {"this_calculation": ["r²SCAN single point, 9 runs: from 5 s (10 atoms, 98 k-points, light settings) to 26 s (10 atoms, 400 k-points, spin-polarised) on 4 vCPUs (Intel Xeon), summing to 1.9 min.", "r²SCAN single point, 4 runs (spin-polarised): from 6 s to 32 s (both of those: 20 atoms, 64 k-points, light settings) on 16 vCPUs, summing to 72 s.", "r²SCAN relaxation (10 atoms, 196 k-points, spin-polarised, 8 steps): 12 s on 16 vCPUs (Intel Xeon).", "r²SCAN relaxation (10 atoms, 4×4×4 k-mesh, spin-polarised, 7 steps): 19 s on 4 vCPUs (Intel Xeon).", "r²SCAN single point with band energies, 3 runs (10 atoms, 7×7×7 k-mesh, spin-polarised): from 12 s (bands at 68 k-points) to 24 s (bands at 91 k-points) on 16 vCPUs, summing to 56 s.", "r²SCAN+SOC single point with band energies (10 atoms, 4×4×4 k-mesh, bands at 15 k-points): 23 s on 16 vCPUs (AMD EPYC).", "Together these used 52 vCPU-minutes."]}}